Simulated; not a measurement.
{"material": "V(110) on MgTiO₃(10−14) (ilmenite structure)", "family": "metal films on oxides and halides", "design": {"metal": "V(110)", "substrate": "MgTiO3(10-14)"}, "interface": "V(110) on MgTiO₃(10−14) (ilmenite structure)", "metal_structure": "bcc", "model": "A clean film on a clean face, at 0 K. It is strained to a common cell with at least six of its atoms to a layer, and never to a smaller one or a multiple of that, even where the two lattices match, so it usually meets the face at many different sites. The work of adhesion is the work to part them, or twice the metal's surface energy if that is less. The contact angle follows from it by the Young–Dupré equation.", "method": "r²SCAN+rVV10 with PAW at 450 eV, in the DFT code. The learned potential PET-MAD searched for the face's reconstruction and the film's placing, and DFT relaxed the lowest that it found, with the ceramic's lower half held and the film's outer layers rigid. There is no dipole correction. Each material's crystal and surface energy, and an insulator's band edges, were calculated once beforehand, and aren't among this design's timed runs.", "check_against_measurements": {"summary": "The work of adhesion was compared with published wetting, mostly read at second hand (Harding 1970, Ogino 1973, Li 1992, Gladkikh 2015, and others). Nearly all is of liquid drops, whose works were divided by 0.78, the median ratio of the liquids' measured tensions to the calculated surface energies. On 46 pairs, changes were 0.73 J/m² off, against 0.84 for predicting none, but changes of substrate alone were no better than predicting none, and Fe, Co and Ni on silica came out about 1 J/m² too low. So the least change is supported only for a change of metal. A single contact angle, fitted to all pairs, does better, at 0.60. Pairs that reacted in the laboratory were left out, though some are allowed here, such as Ti on MgO. The angle was not scored, and the height and the barrier are unchecked. Three pairs that were found later, on Y₂O₃ and BaTiO₃, were missed by 0.4 to 0.6 J/m², and leave those figures nearly as they are. Only 16 of the listed crystals were compared, so the rest are unchecked, as are films of Sb, Bi and compounds.", "properties": {"work of adhesion": {"bar": "missed, with an error in a change of 0.73 J/m² where at most 0.45 was allowed, and 73% of signs right where 80% were needed", "least_change_taken_as_resolved": "0.8 J/m²"}}, "failed": {"a work of adhesion's change between two substrates": "an error in a change of 0.68 J/m², against a bar of 0.45 and 0.60 for predicting no change"}}, "warnings": ["A barrier below about 1 eV may be no barrier at all, since r²SCAN's Fermi level stops near its own conduction edge, which lies up to 0.8 eV below HSE06's.", "There is no Hubbard U, and no spin unless the metal is a magnet, so electrons that pass to the oxide's cations are poorly described."], "work_of_adhesion_J_per_m2": 2.45, "work_to_part_J_per_m2": 2.45, "work_to_part_before_sides_relax_J_per_m2": 3.77, "work_to_part_by_PET_MAD_J_per_m2": 2.05, "given_back_as_sides_relax_J_per_m2": {"film": 0.15, "ceramic": 1.18}, "contact_angle_degrees": 99, "metal_surface_energy_J_per_m2": 2.92, "ceramic_surface_energy_mean_of_both_faces_J_per_m2": 1.35, "first_layer_above_highest_ceramic_atom_angstrom": 1.2, "first_layer_to_nearest_ceramic_atom": {"V–O": {"least_angstrom": 2.0, "mean_angstrom": 2.08, "film_atoms": 6, "film_atoms_near_the_least": 6, "near_means_within_angstrom": 0.35}, "V–Mg": {"least_angstrom": 2.77, "mean_angstrom": 3.21, "film_atoms": 6, "film_atoms_near_the_least": 3, "near_means_within_angstrom": 0.35}, "V–Ti": {"least_angstrom": 2.5, "mean_angstrom": 3.27, "film_atoms": 6, "film_atoms_near_the_least": 1, "near_means_within_angstrom": 0.35}}, "in_the_top_angstrom_of_a_cell_of_the_bare_face": "3 O and 1 Ti", "area_angstrom2": 37.5, "film_principal_strains": [0.019, -0.0215], "angle_as_laid_between_film_shortest_in_plane_bond_and_face_shortest_repeat_degrees": 0.0, "k_mesh": [5, 4, 1], "electron_barrier_with_HSE06_edges_eV": 0.88, "ceramic_HSE06_gap_on_its_mesh_eV": 5.34, "barrier_range_over_the_middle_atoms_eV": 0.19, "barrier_definition": "The bulk's HSE06 conduction edge, lined up on the electrostatic potential at the slab's middle atoms, less the slab's r²SCAN+rVV10 Fermi level. The range is the span of those atoms' line-ups. That span is between single sites of a thin, relaxed slab, and isn't the mean's error. In 173 test designs the innermost atoms alone moved the mean by at most about 0.25 eV.", "bulk_HSE06_and_r2SCAN_edges_seconds_on_16_CPUs": 20, "crystals": ["MgTiO₃ is indexed in R-3, with a = 5.043 Å, c = 13.833 Å, as DFT relaxed it. It started from the Crystallography Open Database's entry 9003758, which PET-MAD relaxed first."], "structure_relaxed_by_PET_MAD": {"cell_angstrom": [[2.833, 4.172, 0.0], [-6.145, 4.172, 0.0], [0.0, 0.0, 29.312]], "elements": ["O", "O", "O", "Mg", "Ti", "Ti", "Mg", "O", "O", "O", "O", "O", "O", "Mg", "Ti", "Ti", "Mg", "O", "O", "O", "O", "O", "O", "Mg", "Ti", "Ti", "Mg", "O", "O", "O", "O", "O", "O", "Mg", "Ti", "Ti", "Mg", "O", "O", "O", "V", "V", "V", "V", "V", "V", "V", "V", "V", "V", "V", "V", "V", "V", "V", "V", "V", "V", "V", "V", "V", "V", "V", "V"], "positions_angstrom": [[-0.934, 2.451, 5.5], [-3.63, 3.218, 6.184], [1.459, 4.124, 6.15], [-5.586, 3.898, 6.618], [-2.428, 1.843, 6.478], [0.164, 3.041, 6.797], [-2.908, 4.89, 7.056], [-0.916, 4.713, 7.119], [-4.874, 5.633, 7.176], [-1.518, 2.239, 8.0], [-2.752, 6.767, 8.139], [0.715, 3.43, 8.873], [-3.309, 4.28, 8.94], [-1.298, 3.95, 9.203], [-4.438, 6.082, 9.178], [-1.737, 7.272, 9.631], [-1.51, 1.04, 9.638], [-5.668, 4.873, 9.895], [-0.72, 5.748, 9.95], [-3.394, 6.539, 10.678], [-1.357, 2.782, 10.856], [-4.024, 3.559, 11.613], [0.921, 4.449, 11.634], [-3.226, 8.277, 11.887], [-3.014, 2.038, 11.894], [-0.327, 3.267, 12.326], [-3.386, 5.356, 12.31], [-1.404, 5.036, 12.699], [0.683, 1.725, 12.684], [-1.999, 2.522, 13.414], [-3.263, 7.108, 13.596], [0.202, 3.711, 14.309], [-3.76, 4.608, 14.302], [-1.826, 4.223, 14.618], [1.334, 2.219, 14.553], [-2.168, 7.672, 15.125], [0.905, 5.432, 14.951], [0.022, 0.985, 15.344], [-1.197, 5.885, 15.913], [-3.782, 6.639, 16.226], [-4.812, 7.71, 17.542], [-3.523, 9.801, 17.274], [-5.878, 10.686, 17.44], [-8.352, 11.142, 17.501], [-7.297, 8.556, 17.408], [-7.061, 13.303, 17.517], [-4.296, 6.368, 19.547], [-2.881, 8.476, 19.546], [-5.384, 9.182, 19.55], [-7.886, 9.86, 19.534], [-3.96, 11.26, 19.532], [-6.456, 11.957, 19.562], [-4.83, 7.779, 21.708], [-3.413, 9.865, 21.708], [-5.934, 10.561, 21.708], [-8.455, 11.256, 21.708], [-7.35, 8.474, 21.708], [-7.038, 13.342, 21.708], [-4.278, 6.388, 23.812], [-2.861, 8.474, 23.812], [-5.382, 9.17, 23.812], [-7.902, 9.865, 23.812], [-3.966, 11.256, 23.812], [-6.486, 11.951, 23.812]]}, "structure_relaxed_by_DFT": {"cell_angstrom": [[2.833, 4.172, 0.0], [-6.145, 4.172, 0.0], [0.0, 0.0, 29.312]], "elements": ["O", "O", "O", "Mg", "Ti", "Ti", "Mg", "O", "O", "O", "O", "O", "O", "Mg", "Ti", "Ti", "Mg", "O", "O", "O", "O", "O", "O", "Mg", "Ti", "Ti", "Mg", "O", "O", "O", "O", "O", "O", "Mg", "Ti", "Ti", "Mg", "O", "O", "O", "V", "V", "V", "V", "V", "V", "V", "V", "V", "V", "V", "V", "V", "V", "V", "V", "V", "V", "V", "V", "V", "V", "V", "V"], "positions_angstrom": [[-0.934, 2.451, 5.5], [-3.63, 3.218, 6.184], [1.459, 4.124, 6.15], [-5.586, 3.898, 6.618], [-2.428, 1.843, 6.478], [0.164, 3.041, 6.797], [-2.908, 4.89, 7.056], [-0.916, 4.713, 7.119], [-4.874, 5.633, 7.176], [-1.518, 2.239, 8.0], [-2.752, 6.767, 8.139], [0.715, 3.43, 8.873], [-3.309, 4.28, 8.94], [-1.298, 3.95, 9.203], [-4.438, 6.082, 9.178], [-1.737, 7.272, 9.631], [-1.51, 1.04, 9.638], [-5.668, 4.873, 9.895], [-0.72, 5.748, 9.95], [-3.394, 6.539, 10.678], [-1.357, 2.782, 10.856], [-4.026, 3.567, 11.596], [0.924, 4.445, 11.599], [-3.232, 8.276, 11.898], [-3.006, 2.04, 11.903], [-0.296, 3.249, 12.331], [-3.397, 5.36, 12.335], [-1.408, 5.048, 12.675], [0.68, 1.71, 12.672], [-1.997, 2.523, 13.408], [-3.256, 7.096, 13.573], [0.218, 3.737, 14.249], [-3.73, 4.631, 14.331], [-1.793, 4.249, 14.593], [1.343, 2.237, 14.609], [-2.146, 7.652, 15.064], [0.911, 5.437, 14.934], [0.045, 0.963, 15.332], [-1.164, 5.892, 15.866], [-3.733, 6.67, 16.22], [-4.803, 7.738, 17.528], [-3.546, 9.854, 17.244], [-5.892, 10.672, 17.406], [-8.349, 11.154, 17.473], [-7.315, 8.528, 17.381], [-7.023, 13.263, 17.486], [-4.307, 6.392, 19.525], [-2.887, 8.496, 19.5], [-5.381, 9.203, 19.529], [-7.891, 9.868, 19.538], [-3.97, 11.288, 19.497], [-6.472, 11.977, 19.515], [-4.848, 7.801, 21.602], [-3.431, 9.887, 21.602], [-5.952, 10.583, 21.602], [-8.473, 11.278, 21.602], [-7.368, 8.497, 21.602], [-7.056, 13.364, 21.602], [-4.296, 6.41, 23.706], [-2.879, 8.497, 23.706], [-5.4, 9.192, 23.706], [-7.92, 9.887, 23.706], [-3.983, 11.278, 23.706], [-6.504, 11.974, 23.706]]}, "run_times": ["search of a film's placings with PET-MAD (64 atoms): 65 s on 16 vCPUs (AMD EPYC).", "r²SCAN+rVV10 relaxation of a slab, 5 runs (24 to 64 atoms): 27 to 198 s each on 16 vCPUs (AMD EPYC, Intel Xeon).", "r²SCAN+rVV10 levels of a slab (64 atoms): 48 s on 16 vCPUs (Intel Xeon)."]}